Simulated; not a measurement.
{"series": "Knocking atoms off bare Si(100), with buckled dimers (p(2×2)), then modified (added HCl: 2 in the cell, or 1.7 per nm²), along the normal", "what_changes": "the kicked atoms", "about": "These values are gathered from the members' own records, and the series may have further members that aren't given here. A pair of members is compared in the methods that have both. The methods disagree on it if two put it in opposite orders, each by more than any stated margin, and it's otherwise too close to tell if one is within that margin. Signs are counted likewise. A percentage is null where the mean size is within the margin. Agreement between methods doesn't show that they're right.", "quantities": [{"quantity": "the least kick that takes it off, in eV", "methods_and_checks": ["Molecular dynamics in r²SCAN in VASP, on few k-points, with each threshold found to within 3%. Where surfaces are compared, each has one site, chosen for its few bonds to the host, and beside a foreign atom if any is. It needn't be the easiest site. A group's atoms all get the same velocity, and the threshold for a recoil of just one of them could be quite different. A sample was searched again in other functionals. Three thresholds in r²SCAN were checked against electron-beam damage. A threshold's largest part is the energy to free an atom, which was checked by 24 elements' cohesive energies, without zero-point or spin–orbit terms. In r²SCAN those are a mean of 0.36 eV (6%) off, and the differences between elements 0.51 eV (25%), of which 94% have the right sign. The three thresholds meet the marks that were set beforehand, but those differences miss theirs, of 20%, so a comparison between elemental solids is rough."], "members": [{"member": "Cl from atom 72, with 1 bond to Si", "r²SCAN": 4.94}, {"member": "H from atom 73, with 1 bond to Si", "r²SCAN": 3.61}, {"member": "SiCl from atom 65, with 3 bonds to Si", "note": "After a weaker kick it comes back while moving fast sideways, and might then bounce off.", "r²SCAN": 9.18}]}, {"quantity": "the frozen removal energy, in eV", "methods_and_checks": ["In VASP, on few k-points. The energy to take the kicked atoms far away with every atom frozen, theirs and the slab's, as single points on the r²SCAN structure. The slab and the free atoms are each neutral, and each the lowest that a few starting spins led to. The other methods start from r²SCAN's electronic states, and only rVV10 has long-range dispersion. Nothing relaxes, so it's more than a desorption energy. It can't be measured."], "members": [{"member": "Cl from atom 72, with 1 bond to Si", "r²SCAN": 4.11, "r²SCAN+rVV10": 4.21, "PBEsol": 4.38, "RPBE": 3.88, "HSE06": 4.13}, {"member": "H from atom 73, with 1 bond to Si", "r²SCAN": 3.5, "r²SCAN+rVV10": 3.52, "PBEsol": 3.5, "RPBE": 3.34, "HSE06": 3.49}, {"member": "SiCl from atom 65, with 3 bonds to Si", "r²SCAN": 6.15, "r²SCAN+rVV10": 6.37, "PBEsol": 6.04, "RPBE": 5.31, "HSE06": 6.3}], "agreement": {"margin": 0.1, "all methods": {"on_each_member's_sign": {"agree": 3, "disagree": 0}, "on_each_pair's_order": {"agree": 3, "disagree": 0}}, "r²SCAN+rVV10 against r²SCAN": {"on_each_member's_sign": {"agree": 3, "disagree": 0}, "on_each_pair's_order": {"agree": 3, "disagree": 0}, "mean_difference": 0.113, "mean_absolute_difference_as_percent_of_the_mean_size": 2.5, "mean_absolute_difference_in_changes_between_members_as_percent_of_their_mean_size": 7.5}, "PBEsol against r²SCAN": {"on_each_member's_sign": {"agree": 3, "disagree": 0}, "on_each_pair's_order": {"agree": 3, "disagree": 0}, "mean_difference": 0.0533, "mean_absolute_difference_as_percent_of_the_mean_size": 2.8, "mean_absolute_difference_in_changes_between_members_as_percent_of_their_mean_size": 14.3}, "RPBE against r²SCAN": {"on_each_member's_sign": {"agree": 3, "disagree": 0}, "on_each_pair's_order": {"agree": 3, "disagree": 0}, "mean_difference": -0.41, "mean_absolute_difference_as_percent_of_the_mean_size": 8.9, "mean_absolute_difference_in_changes_between_members_as_percent_of_their_mean_size": 25.7}, "HSE06 against r²SCAN": {"on_each_member's_sign": {"agree": 3, "disagree": 0}, "on_each_pair's_order": {"agree": 3, "disagree": 0}, "mean_difference": 0.0533, "mean_absolute_difference_as_percent_of_the_mean_size": 1.3, "mean_absolute_difference_in_changes_between_members_as_percent_of_their_mean_size": 6.0}}}]}